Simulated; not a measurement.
{"formula": "TiRh3", "space_group": "P6_3/mmc", "property": "relaxed structure and formation energy", "method": {"name": "r²SCAN", "program": "dft", "known_error": "On alloys and other crystals with few anions or none in our tests, it missed measured formation enthalpies by 0.05 eV per atom and volumes by 1.5% on average. Its competing phases and elements may have used any of our builds. Put on one zero, their energies agreed within 0.13 meV per atom in nine of ten, but about one magnetic run in fifty ended in another state."}, "notes": ["A learned potential took the relaxation's first steps, and DFT finished it. No distortion of lower symmetry was looked for, except any that an order of spins or orbitals brings, so the crystal may be unstable against one.", "The hull is built from a list of measured and predicted phases of these elements, in the same method. Most of those were relaxed by a learned potential and then loosely by DFT, which in a few left the potential's cell as it was.", "In our tests the cohesive energies of 22 transition metals missed by 0.4 eV per atom on average, and a compound carries its elements' errors in proportion.", "The states at the Fermi level are averaged over about 0.1 eV.", "The formation energy is relative to ω-Ti (lower in r²SCAN than its usual form) and fcc Rh."], "structure": {"cell": {"a": 5.461, "c": 4.332}, "sites": [["Ti", "2c", "1/3", "2/3", 0.25], ["Rh", "6h", 0.8339, 0.6678, 0.25]], "relaxed_in": "r²SCAN", "before_relaxation": {"source": "a calculated one from the Open Quantum Materials Database", "space_group": "P6_3/mmc", "cell": {"a": 5.492, "c": 4.365}, "sites": [["Ti", "2c", "1/3", "2/3", 0.25], ["Rh", "6h", 0.8334, 0.6668, 0.25]]}}, "values": {"formation_energy_eV_per_atom": -0.648, "energy_above_hull_meV_per_atom": 23, "cohesive_energy_eV_per_atom": 5.9, "band_gap_eV": 0.0, "states_at_fermi_level_per_eV_per_atom": 0.76, "unenhanced_sommerfeld_coefficient_mJ_per_K2_per_mol_of_atoms": 1.79, "density_g_per_cm3": 10.58, "volume_Å3_per_atom": 13.99, "magnetic_order": "none", "dimensions_of_bonding": 3, "is_polar": false, "nearest_neighbours_Å": {"Rh–Rh": 2.68, "Ti–Rh": 2.68}, "neighbours": {"Ti": "12 Rh (6 at 2.68 and 6 at 2.73 Å) [anticuboctahedron]", "Rh": "8 Rh (4 at 2.68, 2 at 2.72 and 2 at 2.74 Å) and 4 Ti (2 at 2.68 and 2 at 2.73 Å) [anticuboctahedron]"}, "shortest_distances_of_other_pairs_Å": {"Ti–Ti": 3.83}, "lowest_mixture_of_other_formulas": [{"formula": "TiRh2", "space_group": "Pnma", "share_of_atoms": 0.6, "formation_energy_eV_per_atom": -0.785, "structure_is_from": "OQMD"}, {"formula": "TiRh7", "space_group": "Fm-3m", "share_of_atoms": 0.4, "formation_energy_eV_per_atom": -0.354, "structure_is_from": "Alexandria"}], "energy_above_that_mixture_meV_per_atom": -36}, "measured": ["Measured on TiRh3 (Pm-3m): Sommerfeld coefficient 2.85 mJ/(K²·mol of atoms) (low-temperature specific heat).", "Measured on TiRh3 (Pm-3m): band gap 0 eV (a metal, no gap).", "Measured on TiRh3 (Pm-3m): density 10.51 g/cm³.", "Measured on TiRh3 (Pm-3m): volume 13.96 Å³/atom (diffraction)."], "notes_on_the_results": {"notes": ["The crystal lies 23 meV per atom above another structure of this formula, a measured one (COD 1537861) in space group Pm-3m. That structure has a formation energy of −0.671 eV per atom and 13.9 Å³ per atom, and is listed with 4 atoms in its primitive cell. On its own mesh of k-points, that structure's gap is zero in r²SCAN.", "The relaxed crystal is itself among the listed phases, one built by analogy.", "No lower state came from starting with parallel spins."]}, "run_times": {"relaxation_and_ground_state": ["The learned potential PET-MAD, first guess at the structure, which DFT may not use (8 atoms): 12 s on 4 vCPUs (Intel Xeon).", "r²SCAN single point, 5 runs (8 atoms): from 7 s (392 k-points, light settings) to 13 s (972 k-points) on 4 vCPUs (Intel Xeon), summing to 53 s.", "r²SCAN relaxation (8 atoms, 441 k-points, 5 steps): 10 s on 4 vCPUs (Intel Xeon).", "r²SCAN relaxation (8 atoms, 972 k-points, 4 steps): 8 s on 16 vCPUs (AMD EPYC).", "r²SCAN single point with band energies (8 atoms, 441 k-points, bands at 166 k-points): 15 s on 4 vCPUs (Intel Xeon).", "Together these used 8.1 vCPU-minutes."]}}